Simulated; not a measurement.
{"series": "Mo(CH2CHCH2)Cp(CO)2* + O* → Mo(CH2CHCH2)Cp(CO)* + CO2* (Cp is cyclopentadienyl, C5H5) on Mo(110)", "what_changes": "the layer that covers the face", "about": "These values are gathered from the members' own records, and the series may have further members that aren't given here. A pair of members is compared in the methods that have both. The methods disagree on it if two put it in opposite orders, each by more than any stated margin, and it's otherwise too close to tell if one is within that margin. Signs are counted likewise. A percentage is null where the mean size is within the margin. Agreement between methods doesn't show that they're right.", "quantities": [{"quantity": "the top above the reactants, in eV", "methods_and_checks": ["Plane-wave PAW DFT. rev-vdW-DF2 made the structures and vibrations, from starts that learned potentials proposed, and r²SCAN+rVV10, optB88-vdW and RPBE are single points on those structures. optB88-vdW is close kin to rev-vdW-DF2, so their agreement shows little. RPBE has no dispersion, so it binds large fragments too weakly, to the slab and to each other. A star marks what is adsorbed. Energies are electronic, with no zero-point energy unless they say so. PET-MAD ran with D3 dispersion. A covered cell keeps its whole layer, and no barrier to getting through that is counted. Against 15 barriers of small molecules on Ru, Rh, Ir and NiAl, derived from measurements (three are those of functionals that match molecular beams, one of them RPBE), the mean absolute error was 0.41 eV (46% of the mean size) in rev-vdW-DF2, 0.50 (55%) in r²SCAN+rVV10, 0.35 (39%) in optB88-vdW and 0.16 (18%) in RPBE. On average rev-vdW-DF2 put the 7 from the gas 0.56 eV (77%) too low, the 5 splittings on the surface 0.29 eV (31%) too low and the 3 recombinations 0.28 eV (22%) too high. In rev-vdW-DF2, 29 differences between them of over 0.2 eV (0.87 on average) were 58% off, and 86% had the right sign. So rev-vdW-DF2 missed our pass mark (0.2 eV and 25%, with differences under 50% off and 85% right in sign). RPBE met it. Trends between faces are barely tested. No measured case had a halogen, a precursor or a large ligand, or was on Mo or a silicide. That check is of clean faces. Among spectators only two values were checked, water's binding among O on Ru and CO's barrier to burning among O on Rh (with 0.44 of a layer, against the measured 0.5), and the mean absolute error was 0.18 eV (20% of the mean size) in rev-vdW-DF2, 0.33 (37%) in r²SCAN+rVV10, 0.18 (21%) in optB88-vdW and 0.27 (30%) in RPBE. These are too few for a pass."], "members": [{"member": "none", "rev-vdW-DF2": 1.89, "r²SCAN+rVV10": 1.96, "optB88-vdW": 1.88, "RPBE": 1.85}, {"member": "O*, 8 in the cell, or 4.6 a nm²", "note": "Its own record lists doubts.", "rev-vdW-DF2": 2.59, "r²SCAN+rVV10": 2.73, "optB88-vdW": 2.64, "RPBE": 2.61}, {"member": "O*, 16 in the cell, or 9.1 a nm²", "note": "On the lowest proposed path DFT found no saddle, and its products relaxed straight back to the reactants. The path may rise further, so the barrier is a lower bound for it. Its own record lists doubts.", "rev-vdW-DF2": 1.81, "r²SCAN+rVV10": 1.93, "optB88-vdW": 1.69, "RPBE": 1.68}], "agreement": {"margin": 0.05, "all methods but RPBE": {"on_each_member's_sign": {"agree": 3, "disagree": 0}, "on_each_pair's_order": {"agree": 2, "disagree": 0, "too_close_to_tell": 1}}, "all methods": {"on_each_member's_sign": {"agree": 3, "disagree": 0}, "on_each_pair's_order": {"agree": 2, "disagree": 0, "too_close_to_tell": 1}}, "r²SCAN+rVV10 against rev-vdW-DF2": {"on_each_member's_sign": {"agree": 3, "disagree": 0}, "on_each_pair's_order": {"agree": 2, "disagree": 0, "too_close_to_tell": 1}, "mean_difference": 0.11, "mean_absolute_difference_as_percent_of_the_mean_size": 5.2, "mean_absolute_difference_in_changes_between_members_as_percent_of_their_mean_size": 9.0}, "optB88-vdW against rev-vdW-DF2": {"on_each_member's_sign": {"agree": 3, "disagree": 0}, "on_each_pair's_order": {"agree": 3, "disagree": 0}, "mean_difference": -0.0267, "mean_absolute_difference_as_percent_of_the_mean_size": 2.9, "mean_absolute_difference_in_changes_between_members_as_percent_of_their_mean_size": 21.8}, "RPBE against rev-vdW-DF2": {"on_each_member's_sign": {"agree": 3, "disagree": 0}, "on_each_pair's_order": {"agree": 3, "disagree": 0}, "mean_difference": -0.05, "mean_absolute_difference_as_percent_of_the_mean_size": 3.0, "mean_absolute_difference_in_changes_between_members_as_percent_of_their_mean_size": 19.2}}}]}